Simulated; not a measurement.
{"formula": "Sm2BiO2", "space_group": "I4/mmm", "property": "surface energy and work function", "of": {"face": "(1 0 1)", "termination": "half a plane of Bi, with O at 0.95 Å beneath it as cut"}, "method": {"name": "r²SCAN on a slab", "program": "our DFT code", "known_error": "In our r²SCAN tests, work functions were 0.2 eV too low on average and up to 0.7 (37 faces of 16 crystals), and five elements' mean surface energies within 21% of measurement; compounds' are untested."}, "notes": ["The surface stress is rough: in our test on one face of a metal, it went from 0.8 to 1.9 N/m with the mesh and the thickness.", "The cut leaves half of one plane on each side, and a face that ends in a whole plane can have very different values.", "The cut breaks 14.1 Sm–Bi (3.61 Å), 7.1 Sm–O (2.29 Å) and 7.1 Sm–Sm (3.62 Å) bonds per nm², for the two new faces together.", "The slab is bare and stoichiometric. A learned potential (PET-OMat) chose its cut and starting positions, from which r²SCAN relaxed it. A reconstruction may have been missed, and no other thickness was tried.", "The values leave out spin–orbit coupling.", "The remaining notes are on the crystal's structure and ground state.", "Sm is calculated as trivalent, with its 4f electrons held in the core, so their moment and levels are left out. Its PAW file is pslibrary's, regenerated with an added f projector that was set by agreement with VASP.", "The ground state's values with spin–orbit coupling are our DFT code's without it, plus the changes that VASP finds in r²SCAN, since our DFT code can't add it with our PAW files that hold 4f electrons in the core."], "values": {"surface_energy_J_per_m2": 0.83, "work_function_eV": 3.88, "tensile_surface_stress_averaged_over_directions_N_per_m": 0.6, "outer_atoms_move_out_from_slab_middle_A": {"Bi": -0.63}}, "structure": {"cell": {"a": 3.95, "c": 13.775}, "sites": [["Sm", "4e", 0, 0, 0.3337], ["Bi", "2a", 0, 0, 0], ["O", "4d", 0, 0.5, 0.25]], "relaxed_in": "r²SCAN", "starting_structure": "a calculated one from the Materials Project", "slab": {"atoms": 40, "thickness_A": 15.2, "surface_cell": {"a": 7.43, "b": 7.9, "gamma": 74.6}}}, "ground_state": {"method": "r²SCAN", "program": "our DFT code", "energy_above_hull_meV_per_atom": 0, "magnetic_order_without_4f_moments": "none"}, "run_times": {"this_property": ["The learned potential PET-OMat, first guess at the structure, which DFT may not use (5 atoms): 10 s on 4 vCPUs (AMD EPYC).", "The learned potential PET-OMat, screening and relaxations of candidate slabs, 3 runs (at most 112 atoms): from 32 s (1 face) to 3.3 min (12 faces) on 16 vCPUs (AMD EPYC), summing to 4.4 min.", "Our DFT code, r²SCAN relaxation in a fixed cell (25 atoms, 40 k-points, cell with vacuum, 6 steps): 4.9 min on 4 vCPUs (Intel Xeon Platinum 8488C).", "Our DFT code, r²SCAN relaxation in a fixed cell, 3 runs (cell with vacuum, 5 steps): from 12 s (20 atoms, 50 k-points) to 60 s (40 atoms, 25 k-points) on 16 vCPUs, summing to 1.7 min.", "Our DFT code, r²SCAN single point, 5 runs: from 94 s (5 atoms, 1,848 k-points) to 4.8 min (25 atoms, 84 k-points, cell with vacuum) on 4 vCPUs (Intel Xeon), summing to 13 min.", "Our DFT code, r²SCAN single point, 2 runs (cell with vacuum): 47 s (20 atoms, 98 k-points) and 78 s (40 atoms, 56 k-points) on 16 vCPUs (Intel Xeon).", "Together these used 3.4 vCPU-hours.", "These runs were for 4 cuts of its faces together."]}}